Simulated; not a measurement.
{"formula": "CaBi2O3(TeO3)", "space_group": "R3", "property": "elastic stiffness", "method": {"name": "r²SCAN, from the stresses under strains of about 1% with the atoms relaxed, at 0 K", "program": "dft", "known_error": "In our tests of r²SCAN on semiconductors and insulators without moments, the bulk modulus was typically 6% from the measured one (167 crystals), and the shear modulus 4%, mostly too high (57)."}, "notes": ["The constants are the independent ones, in Voigt's notation, with x along a and y in the plane of a and b.", "The first three moduli are a polycrystal's, as Hill's means of Reuss's and Voigt's bounds, and they give the sound speeds and the Debye temperature. The hydrostatic bulk modulus is a single crystal's, in the limit of zero pressure. The minimum conductivity is Cahill's estimate of what vibrations alone would carry in the same solid fully disordered, at high temperature, and isn't the crystal's.", "An elastically stable crystal can still have unstable vibrations.", "The values leave out spin–orbit coupling.", "The remaining notes are on the crystal's structure and ground state.", "With spin–orbit coupling a gap in r²SCAN is usually too narrow, so it needn't be nearer the real one than the gap without."], "caution": "Some of these results are doubtful; see the notes after them.", "values": {"bulk_modulus_GPa": 43.0, "shear_modulus_GPa": 11.8, "young_modulus_GPa": 32.5, "poisson_ratio": 0.37, "elastically_stable": true, "elastic_constants_GPa": {"C11": 104, "C12": 86.6, "C13": 22.5, "C33": 31.2, "C44": 30.3, "C14": -5.6, "C15": 14.0}, "density_g_per_cm3": 7.15, "hydrostatic_bulk_modulus_GPa": 30.2, "bulk_modulus_bounds_GPa": [30.2, 55.9], "shear_modulus_bounds_GPa": [2.6, 21.1], "universal_anisotropy_index": 37, "bulk_over_shear_modulus": 3.64, "young_moduli_along_x_y_z_GPa": [5.1, 5.1, 25.9], "linear_compressibilities_along_x_y_z_per_TPa": [1.76, 1.76, 29.5], "longitudinal_sound_speed_km_per_s": 2.87, "transverse_sound_speed_km_per_s": 1.29, "mean_sound_speed_km_per_s": 1.45, "debye_temperature_K": 172, "minimum_lattice_thermal_conductivity_W_per_m_K": 0.48}, "structure": {"cell": {"a": 6.134, "c": 14.572}, "sites": [["Ca", "3a", 0, 0, 0], ["Bi", "3a", 0, 0, 0.2179], ["Bi", "3a", 0, 0, 0.7398], ["Te", "3a", 0, 0, 0.5196], ["O", "9b", 0.0459, 0.7728, 0.6001], ["O", "9b", 0.0776, 0.3887, 0.7865]], "relaxed_in": "r²SCAN", "starting_structure": "a calculated one from the Alexandria database"}, "ground_state": {"method": "r²SCAN", "program": "dft", "energy_above_hull_meV_per_atom": 110, "magnetic_order": "none"}, "notes_on_the_results": {"notes": ["The crystal is so anisotropic that its polycrystal's moduli are only a rough guide.", "Its softest strain costs so little that a small error could make it unstable, so the shear modulus, and all that follows from that, is rough.", "The remaining notes are on the crystal's structure and ground state.", "Without spin–orbit coupling, a wide gap in r²SCAN of an oxide of Bi is typically within about 10% of the measured edge of absorption."]}, "run_times": {"this_property": ["r²SCAN relaxation in a fixed cell for the elastic constants, 5 runs (10 atoms, 5×5×5 k-mesh): from 7 s (4 steps) to 22 s (7 steps) on 16 vCPUs (AMD EPYC), summing to 72 s."]}}